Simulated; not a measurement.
{"formula": "AgCoSe2", "space_group": "R-3m", "property": "effective masses", "method": {"name": "r²SCAN without spin–orbit coupling or phonons, as the bare bands' conductivity masses, averaged over each edge's carriers at 300 K", "program": "The DFT code and BoltzTraP2 26.3.1", "known_error": "Our tests don't cover masses that fail their checks, or that are from a gap under 0.1 eV."}, "notes": ["Carrier masses, by BoltzTraP2 on the DFT code's bands in r²SCAN without spin–orbit coupling, whose gap is 0.06 eV. They are averaged over the carriers in all of a band edge's valleys at 300 K, with one relaxation time. Below, k is in the reciprocal axes of the conventional cell. The figures in these notes are only a guide, and aren't given as values.", "The remaining notes are on the crystal's structure and ground state.", "r²SCAN puts Cu's and Ag's filled d levels too high, so such a compound's gap is typically 0.6 to 1.1 eV too narrow, and can close."], "caution": "Some of these results are doubtful; see the notes after them.", "structure": {"cell": {"a": 3.53, "c": 22.306}, "sites": [["Ag", "3a", 0, 0, 0], ["Co", "3b", 0, 0, 0.5], ["Se", "6c", 0, 0, 0.1121]], "relaxed_in": "r²SCAN", "starting_structure": "a calculated one from the Alexandria database"}, "values": {"electron_mass_mₑ": null, "hole_mass_mₑ": null}, "ground_state": {"method": "r²SCAN", "program": "dft", "energy_above_hull_meV_per_atom": 16, "magnetic_order": "none"}, "notes_on_the_results": {"notes": ["Electrons, whose edge lies at a point near k = (0, 0.31, 0.89): 0.41 mₑ in the ab plane and 0.35 along c, with a harmonic mean of 0.39. Their density-of-states mass, with all bands and valleys, is 1.30 mₑ. At the edge's own wavevector, the next band lies 2.10 eV higher. Among the states within 0.1 eV of the edge, that vertical distance falls to about 1.84 eV.", "Holes, whose edge lies at the zone-boundary point k = (0, 0, 1.5): 0.98 mₑ in the ab plane and 1.27 along c, with a harmonic mean of 1.06. Their density-of-states mass, with all bands and valleys, is 1.85 mₑ. Two bands meet at the edge, to within 5 meV.", "With a gap under 0.1 eV the masses are unsure, since a slight error in the levels could close it, or change a light mass greatly."]}, "run_times": {"this_property": ["r²SCAN single point with band energies, 7 runs (4 atoms, 722 k-points): from 6 s (bands at 1 k-point) to 15 s (bands at 320 k-points) on 4 vCPUs (AMD EPYC), summing to 85 s.", "BoltzTraP2, band interpolation and Boltzmann transport (4 atoms, 3 bands, 626 irreducible k-points): 47 s on 4 vCPUs (AMD EPYC).", "Together these used 8.8 vCPU-minutes."]}}